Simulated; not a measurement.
{"title": "Later ligand exchange, on hydroxylated monoclinic HfO₂(-111), with 2.3 terminal OH and 2.3 bridging OH per nm²: first HfCp(NMe₂)₃ binds at O–H and loses NMe₂ as HNMe₂; and in this step the grafted group loses NMe₂ as HNMe₂ to another O–H", "sort": "later ligand exchange", "process": "Steps of this sort occur in a precursor's half-cycle of atomic layer deposition. These molecules and this surface are one of many combinations that were calculated for comparison, and need not be a working process.", "equation": "O–H* + O–Hf(C₅H₅)(NMe₂)₂* → (O)₂Hf(C₅H₅)(NMe₂)* + HNMe₂", "notation": "A star marks what is bound to the surface. The atoms before a grafted atom count the surface's hydrogens that its ligands have taken, and it may be bonded to more. Cp is cyclopentadienyl and NMe₂ is dimethylamido.", "surface": "hydroxylated monoclinic HfO₂(-111), with 2.3 terminal OH and 2.3 bridging OH per nm², carrying the product of O–H* + HfCp(NMe₂)₃ → O–Hf(C₅H₅)(NMe₂)₂* + HNMe₂. Its Hf atom is bonded to two O of the face's own", "molecules": ["HfCp(NMe₂)₃, (cyclopentadienyl)tris(dimethylamido)hafnium", "HNMe₂, dimethylamine"], "series": [{"series": "on several surfaces: first HfCp(NMe₂)₃ binds at X–H and loses NMe₂ as HNMe₂; and in this step the grafted group loses NMe₂ as HNMe₂ to another X–H", "what_changes": "the surface", "here": "hydroxylated monoclinic HfO₂(-111), with 2.3 terminal OH and 2.3 bridging OH per nm²"}, {"series": "on hydroxylated monoclinic HfO₂(-111), with 2.3 terminal OH and 2.3 bridging OH per nm²: first M(C₅H₅)(NMe₂)₃ binds at O–H and loses NMe₂ as HNMe₂; and in this step the grafted group loses NMe₂ as HNMe₂ to another O–H", "what_changes": "the central atom M", "here": "Hf"}, {"series": "on hydroxylated monoclinic HfO₂(-111), with 2.3 terminal OH and 2.3 bridging OH per nm²: first a precursor of Hf binds at O–H and loses NMe₂ as HNMe₂; and in this step the grafted group loses NMe₂ as HNMe₂ to another O–H", "what_changes": "the rest of the precursor", "here": "HfCp(NMe₂)₃"}, {"series": "on hydroxylated monoclinic HfO₂(-111), with 2.3 terminal OH and 2.3 bridging OH per nm²: HfCp(NMe₂)₃ loses one NMe₂ after another, the first as it arrives from the gas", "what_changes": "the number of ligands already lost", "here": 1}], "method": {"slab": "The slab was cut from the bulk crystal, with 3 trilayers, of which the lowest is held. Water was split on it, at places that were sought with the learned potential PET-MAD and ranked in r²SCAN+rVV10. Its back has the same ending, which is held too. The cell has r²SCAN+rVV10's own lattice constants. A terminal OH can lean over to bridge two Hf at almost no change of energy, so an adsorbate can move it. On the like face of ZrO₂ every OH is bridging. For this record DFT relaxed all but the 45 held atoms of the slab's 154 (Hf₃₇C₉H₂₈N₂O₇₈), in a periodic cell of 11.87 by 12.09 Å at 114° (1.31 nm²) that is 27.5 Å high.", "dft": "Plane-wave PAW DFT in our DFT code, with a cutoff of 540 eV (around which the plane waves fade out), the Γ point alone, Gaussian smearing of 0.01 eV and a dipole correction. Each gas is one molecule in a box, at the same cutoff. Structures were converged on r²SCAN+rVV10's own forces, to 0.03 eV/Å unless a doubt says otherwise, by our optimiser, in which a learned potential only chooses the next point. Each energy is then a single point with a search for lower electronic states, magnetic ones included. The values in HSE06-D3(BJ), rev-vdW-DF2, RPBE and ωB97M-V are such single points on r²SCAN+rVV10's structures, and not those methods' own minima or saddles. RPBE has no dispersion term, so can put a state that dispersion binds, as it does a large adsorbed molecule, far too high.", "search": "Paths were searched with the potential PET-MAD (PET-MAD-S 1.6, learned from r²SCAN without spin), with D3(BJ) added. From 16 choices of reacting atoms it relaxed 282 poses with the bonds half made, tried to climb from 37 of them to saddles, and drove the bonds from 20 other starts, and found 39 paths, repeats included. The choices were of these sorts: at an OH bonded to two Hf, with that group's own hydrogen; at an O atom bonded to three Hf, with the proton of a neighbour, an OH bonded to two Hf; with the proton of an OH bonded to two Hf, the Hf keeping the bonds that it has. A second learned potential made 181 further searches for saddles. 6 of the lowest paths were then tried in DFT. The record gives one that runs downhill from the gas if there is one, and otherwise the lowest, preferring those without side reactions. Each saddle has a negative curvature in DFT, and was followed down on both sides. A lower path, or another reaction altogether, may exist.", "zero_point_terms": "They are harmonic, from the vibrations of 15 atoms at and around the reacting bonds, with all the others held. Each is for r²SCAN+rVV10's own states, and needn't suit a method whose value is between others.", "warnings": "The optimiser's points go through the program's interface for dynamics, which can warn of a trajectory's energy whenever the search jumps to an unrelated structure. A real change of electronic state at a given structure shows against its single point, and is then listed as a doubt."}, "known_errors": ["This sort of step missed our check against measurements. Against 4 measured apparent activation energies, of silanes with silica's OH and of water with Al–CH₃, with zero-point terms added, r²SCAN+rVV10 was off by 0.27 eV on average (31% of their mean size), and too low in 2. On the same structures the error was 0.26 eV (30%) in HSE06-D3(BJ), 0.28 eV (33%) in rev-vdW-DF2, 0.48 eV (56%) in RPBE. Of 5 differences over 0.3 eV between those cases, r²SCAN+rVV10 had the right sign in 3, and was off by 0.45 eV (55%) on average. One reference was measured in supercritical CO₂, and one is our slope through two measured rates. No barrier of a metal precursor, or on a nitride, was checked. As a rough test of energies, one molecule's ligand exchanges in r²SCAN+rVV10 released this share of a whole cycle's measured heat, which includes the film's condensation: 72% for Al₂O₃.", "In 97 random steps of this kind, searched with one potential, a second search with twice the tries found a path more than 0.1 eV lower, or one with no barrier, in 16, where barriers averaged 0.9 eV. Three slower ones hadn't ended, and neither search can find a mechanism that wasn't among its routes.", "On our structures, mostly of non-metals, VASP's single points repeated 133 of r²SCAN+rVV10's barriers to 0.008 eV on average (1% of their mean size), and 159 reaction energies to 0.012 eV (1%). A finer k-mesh moved such values by under 0.01 eV on average (under 1%), and by 0.17 eV at most.", "Energies are electronic ones, extrapolated to no smearing, with no zero-point, thermal or entropy terms and no spin–orbit coupling. They hold for this slab and coverage, and the slab's size wasn't varied for this case."], "doubts": ["Some of these results are doubtful; see the notes after them."], "reacting_bonds": {"site_and_mechanism": "at an OH bonded to two Hf, with that group's own hydrogen", "bonds_to_form": ["H119–N138", "Hf126–O116"], "bonds_to_break": ["O116–H119"], "bonds_free_to_break_or_stay": ["Hf100–N138", "Hf126–N138"]}, "outcome": "One saddle was found on the path. The path's largest rise is from the surface before the step to the products apart.", "values": [{"quantity": "barrier", "definition": "The energy of the saddle less that of the surface before the step. The path itself starts 0.86 eV above the latter, and no barrier between those two was calculated.", "eV": {"r²SCAN+rVV10": 0.9, "HSE06-D3(BJ)": 0.93, "rev-vdW-DF2": 0.79, "RPBE": 0.36, "ωB97M-V": 1.08}, "agreement": "The slab's 4 methods with dispersion span 0.29 eV, or 32% of r²SCAN+rVV10's value.", "zero_point_term_to_add_eV": {"r²SCAN+rVV10": -0.14}}, {"quantity": "reverse barrier", "definition": "The energy of the saddle less that of the path's end.", "eV": {"r²SCAN+rVV10": 0.55, "HSE06-D3(BJ)": 0.54, "rev-vdW-DF2": 0.53, "RPBE": 0.54, "ωB97M-V": 0.68}, "agreement": "The slab's 4 methods with dispersion span 0.15 eV, or 27% of r²SCAN+rVV10's value.", "zero_point_term_to_add_eV": {"r²SCAN+rVV10": -0.17}}, {"quantity": "largest rise", "definition": "Each method's own largest rise from one state to a later one, between the reactants and the products, among the states that it calculated. In r²SCAN+rVV10 it's from the surface before the step to the products apart.", "eV": {"r²SCAN+rVV10": 0.96, "HSE06-D3(BJ)": 0.98, "rev-vdW-DF2": 0.79, "RPBE": 0.36, "ωB97M-V": 1.08}, "agreement": "The slab's 4 methods with dispersion span 0.29 eV, or 30% of r²SCAN+rVV10's value.", "zero_point_term_to_add_eV": {"r²SCAN+rVV10": -0.06}}, {"quantity": "reaction energy", "definition": "The energy of the products apart less that of the surface before the step. It's negative where the step releases energy. The surface after was relaxed from this path's end, and may not be in its lowest form.", "eV": {"r²SCAN+rVV10": 0.96, "HSE06-D3(BJ)": 0.98, "rev-vdW-DF2": 0.77, "RPBE": -0.44, "ωB97M-V": 1.0}, "agreement": "The slab's 4 methods with dispersion agree on the sign, and span 0.23 eV, or 24% of r²SCAN+rVV10's value. RPBE, without dispersion, has the opposite sign to r²SCAN+rVV10.", "zero_point_term_to_add_eV": {"r²SCAN+rVV10": -0.06}}, {"quantity": "reaction energy before anything leaves", "definition": "The energy of the path's end less that of the surface before the step.", "eV": {"r²SCAN+rVV10": 0.35, "HSE06-D3(BJ)": 0.39, "rev-vdW-DF2": 0.26, "RPBE": -0.18, "ωB97M-V": 0.39}, "agreement": "The slab's 4 methods with dispersion agree on the sign, and span 0.13 eV, or 37% of r²SCAN+rVV10's value. RPBE, without dispersion, has the opposite sign to r²SCAN+rVV10.", "zero_point_term_to_add_eV": {"r²SCAN+rVV10": 0.03}}, {"quantity": "desorption energy of what leaves", "definition": "The energy of the products apart less that of the path's end. It includes the surface's relaxation afterwards, and no barrier to it was searched for.", "eV": {"r²SCAN+rVV10": 0.61, "HSE06-D3(BJ)": 0.59, "rev-vdW-DF2": 0.51, "RPBE": -0.27, "ωB97M-V": 0.61}, "agreement": "The slab's 4 methods with dispersion agree on the sign, and span 0.10 eV, or 16% of r²SCAN+rVV10's value. RPBE, without dispersion, has the opposite sign to r²SCAN+rVV10.", "zero_point_term_to_add_eV": {"r²SCAN+rVV10": -0.09}}], "rate_constants": {"about": "log₁₀ of rates in s⁻¹ over one saddle at one site, by harmonic transition-state theory. Each takes its method's energies, and r²SCAN+rVV10's quantum vibrations of the atoms that the zero-point terms cover, with those under 50 cm⁻¹ raised to that. The spread is that of the methods with dispersion. It isn't the whole error, since tunnelling, other paths, anharmonic motion and the other atoms' entropy are left out. None is given where a barrier is too low for the theory, or from a molecule that the method binds by under 3kT. They haven't been checked against measurements, and aren't rates of growth or etching.", "tables": [{"of": "From the surface before the step over the saddle.", "rates": [{"celsius": 100, "log10_per_second": {"r²SCAN+rVV10": 2.9, "HSE06-D3(BJ)": 2.4, "rev-vdW-DF2": 4.3, "RPBE": 10.2, "ωB97M-V": 0.5}, "spread_in_decades": 3.8}, {"celsius": 200, "log10_per_second": {"r²SCAN+rVV10": 5.1, "HSE06-D3(BJ)": 4.8, "rev-vdW-DF2": 6.3, "RPBE": 10.9, "ωB97M-V": 3.2}, "spread_in_decades": 3.1}, {"celsius": 300, "log10_per_second": {"r²SCAN+rVV10": 6.6, "HSE06-D3(BJ)": 6.3, "rev-vdW-DF2": 7.6, "RPBE": 11.4, "ωB97M-V": 5.1}, "spread_in_decades": 2.5}, {"celsius": 400, "log10_per_second": {"r²SCAN+rVV10": 7.7, "HSE06-D3(BJ)": 7.4, "rev-vdW-DF2": 8.5, "RPBE": 11.7, "ωB97M-V": 6.3}, "spread_in_decades": 2.2}]}, {"of": "Backwards from the path's end over the saddle. The molecule can desorb instead, so this doesn't rank gases by how readily they react.", "rates": [{"celsius": 100, "log10_per_second": {"r²SCAN+rVV10": 7.3, "HSE06-D3(BJ)": 7.3, "rev-vdW-DF2": 7.5, "RPBE": null, "ωB97M-V": 5.5}, "spread_in_decades": 2.0}, {"celsius": 200, "log10_per_second": {"r²SCAN+rVV10": 8.4, "HSE06-D3(BJ)": 8.4, "rev-vdW-DF2": 8.6, "RPBE": null, "ωB97M-V": 7.0}, "spread_in_decades": 1.6}, {"celsius": 300, "log10_per_second": {"r²SCAN+rVV10": 9.1, "HSE06-D3(BJ)": 9.2, "rev-vdW-DF2": 9.3, "RPBE": null, "ωB97M-V": 7.9}, "spread_in_decades": 1.4}, {"celsius": 400, "log10_per_second": {"r²SCAN+rVV10": 9.6, "HSE06-D3(BJ)": 9.7, "rev-vdW-DF2": 9.8, "RPBE": null, "ωB97M-V": 8.6}, "spread_in_decades": 1.2}]}]}, "notes": ["A separate search over sites and conformers found no product of this equation alone that lies more than 0.05 eV below this path's."], "states": {"about": "All of these are r²SCAN+rVV10's, unless a key names another method. An atom's number is its place in the cell, and a bonded neighbour is any atom within about 1.3 times the sum of the covalent radii, which at a saddle can be a mere contact. Energies count from the surface before the step, with any arriving gas far away. An imaginary wavenumber is from DFT's curvature along a direction that the optimiser's model gave, so its size is a lower limit. A slab's gap and edges are those of the whole thin slab at its k-points, surface states and underside included, so they aren't the material's own. Where a molecule has no bound empty level, its LUMO is a state of its box. The dipole is the whole cell's, and is positive where its positive end is on top.", "in_order": [{"state": "the surface before the step", "is": "a minimum", "energy_eV": 0.0, "lengths_Å": {"H119–N138": 4.8, "Hf126–O116": 3.97, "O116–H119": 0.99, "Hf100–N138": 2.36, "Hf126–N138": 2.21}, "bonded_neighbours_Å": {"Hf100": "O79 2.10, O94 2.11, O112 2.11, O103 2.12, O109 2.21, O88 2.26, N138 2.36", "O116": "H119 0.99, Hf91 2.12, Hf107 2.16", "H119": "O116 0.99", "Hf126": "O121 1.94, O109 2.20, N138 2.21, N147 2.24, C131 2.56, C127 2.57, C130 2.58, C129 2.59, C128 2.61, C137 2.73", "N138": "C139 1.47, C137 1.48, Hf126 2.21, Hf100 2.36"}, "bader_charges_e": {"Hf100": 2.71, "O116": -1.32, "H119": 0.63, "Hf126": 2.44, "N138": -1.26}, "gap_eV": {"r²SCAN+rVV10": 4.08, "HSE06-D3(BJ)": 5.04}, "band_edges_from_the_vacuum_eV": {"r²SCAN+rVV10": {"highest_filled": -5.77, "lowest_empty": -1.7}, "HSE06-D3(BJ)": {"highest_filled": -6.34, "lowest_empty": -1.3}}, "dipole_e_Å": 0.38}, {"state": "the path's start", "is": "a minimum", "energy_eV": 0.86, "lengths_Å": {"H119–N138": 1.78, "Hf126–O116": 3.09, "O116–H119": 1.01, "Hf100–N138": 4.54, "Hf126–N138": 2.12}, "other_bonds_since_the_reactants": "Hf106–O122 and Hf107–O121 formed, and Hf97–O109 and Hf107–O109 parted"}, {"state": "the saddle", "is": "a saddle", "energy_eV": 0.9, "lengths_Å": {"H119–N138": 1.42, "Hf126–O116": 3.0, "O116–H119": 1.14, "Hf100–N138": 4.52, "Hf126–N138": 2.18}, "angles_deg": {"O116–H119–N138": 164, "Hf100–N138–H119": 68, "Hf126–N138–H119": 84, "H119–O116–Hf126": 53, "N138–Hf126–O116": 56}, "imaginary_wavenumber_per_cm": 455, "bonded_neighbours_Å": {"Hf100": "O109 1.97, O94 2.02, O112 2.07, O103 2.09, O79 2.11, O88 2.25", "O116": "H119 1.14, Hf91 2.07, Hf107 2.15", "H119": "O116 1.14", "Hf126": "O109 1.91, O121 2.11, N138 2.18, N147 2.34, C130 2.51, C129 2.52, C128 2.54, C131 2.56, C127 2.59", "N138": "C137 1.46, C139 1.46, Hf126 2.18"}, "bader_charges_e": {"Hf100": 2.69, "O116": -1.32, "H119": 0.57, "Hf126": 2.5, "N138": -1.23}, "gap_eV": {"r²SCAN+rVV10": 3.61, "HSE06-D3(BJ)": 4.59}, "dipole_e_Å": 0.39, "other_bonds_since_the_reactants": "Hf106–O122 and Hf107–O121 formed, and Hf97–O109 and Hf107–O109 parted"}, {"state": "the path's end", "is": "a minimum", "energy_eV": 0.35, "lengths_Å": {"H119–N138": 1.02, "Hf126–O116": 2.35, "O116–H119": 2.13, "Hf100–N138": 4.89, "Hf126–N138": 2.4}, "bonded_neighbours_Å": {"Hf100": "O109 1.96, O94 2.01, O112 2.07, O103 2.10, O79 2.11, O88 2.25", "O116": "Hf91 2.05, Hf107 2.11, Hf126 2.35", "H119": "N138 1.02", "Hf126": "O109 1.92, O121 2.10, O116 2.35, N147 2.33, N138 2.40, C130 2.54, C131 2.56, C129 2.59, C128 2.60, C127 2.60", "N138": "H119 1.02, C137 1.47, C139 1.47, Hf126 2.40"}, "bader_charges_e": {"Hf100": 2.68, "O116": -1.33, "H119": 0.41, "Hf126": 2.53, "N138": -1.12}, "gap_eV": {"r²SCAN+rVV10": 3.68, "HSE06-D3(BJ)": 4.6}, "dipole_e_Å": 0.64, "other_bonds_since_the_reactants": "Hf106–O122 and Hf107–O121 formed, and Hf97–O109, Hf107–O109 and Hf126–C137 parted"}, {"state": "the surface after the step", "is": "a minimum", "lengths_Å": {"Hf126–O116": 2.06}, "bonded_neighbours_Å": {"Hf100": "O109 2.01, O112 2.05, O94 2.11, O79 2.20, O121 2.24, O103 2.25, O88 2.25", "O116": "Hf91 2.04, Hf126 2.06, Hf107 2.14", "Hf126": "O109 1.93, O116 2.06, O103 2.33, N147 2.27, C130 2.50, C129 2.50, C128 2.51, C127 2.55, C131 2.56"}, "bader_charges_e": {"Hf100": 2.7, "O116": -1.32, "Hf126": 2.49}, "gap_eV": {"r²SCAN+rVV10": 4.02, "HSE06-D3(BJ)": 4.9}, "band_edges_from_the_vacuum_eV": {"r²SCAN+rVV10": {"highest_filled": -5.82, "lowest_empty": -1.81}, "HSE06-D3(BJ)": {"highest_filled": -6.33, "lowest_empty": -1.43}}, "dipole_e_Å": 0.27, "other_bonds_since_the_reactants": "Hf100–O121, O103–Hf126, Hf106–O122 and Hf107–O121 formed, and Hf97–O109, Hf107–O109 and O121–Hf126 parted"}, {"state": "the leaving gas", "is": "a molecule of C₂H₇N", "lengths_Å": {"H119–N138": 1.01}, "bonded_neighbours_Å": {"H119": "N138 1.01", "N138": "H119 1.01, C137 1.45, C139 1.45"}, "bader_charges_e": {"H119": 0.34, "N138": -1.03}, "homo_lumo_gap_eV": {"r²SCAN+rVV10": 5.15, "HSE06-D3(BJ)": 5.6}}]}, "structures": {"about": "Positions in Å of the reacting groups and the atoms that hold them, with the vacuum along +z. The slab is periodic in its plane, so two bonded atoms may be printed a cell apart. The minima and saddles are r²SCAN+rVV10's.", "the path's start": "O79 -1.07 6.61 12.84; O88 -3.03 7.44 14.21; Hf91 2.07 9.03 14.51; O94 -0.01 4.96 14.84; Hf100 -1.05 6.69 14.96; O103 0.93 7.37 14.83; Hf107 -0.65 11.02 15.30; O109 -1.01 7.40 16.80; O112 -2.40 5.24 15.57; O116 1.01 9.87 16.11; H119 1.05 9.58 17.07; Hf126 -1.35 8.94 17.88; C137 0.99 9.40 19.89; N138 0.64 8.80 18.62; C139 1.49 7.64 18.40; H140 0.33 10.23 20.14; H141 0.94 8.67 20.70; H142 2.02 9.80 19.88; H143 1.37 6.89 19.20; H144 1.23 7.15 17.46; H145 2.55 7.93 18.38", "the saddle": "O79 -1.07 6.61 12.84; O88 -3.03 7.44 14.22; Hf91 2.04 9.05 14.54; O94 -0.01 4.95 14.84; Hf100 -1.04 6.68 14.95; O103 0.93 7.37 14.82; Hf107 -0.63 11.02 15.30; O109 -1.00 7.41 16.78; O112 -2.40 5.24 15.57; O116 0.98 9.86 16.12; H119 1.02 9.53 17.21; Hf126 -1.32 8.97 17.84; C137 1.19 9.50 19.70; N138 0.78 8.88 18.45; C139 1.54 7.65 18.27; H140 0.56 10.34 19.97; H141 1.14 8.77 20.53; H142 2.23 9.86 19.65; H143 1.33 6.92 19.07; H144 1.28 7.17 17.33; H145 2.62 7.86 18.30", "the path's end": "O79 -1.08 6.60 12.83; O88 -3.02 7.45 14.23; Hf91 1.97 9.08 14.59; O94 -0.01 4.94 14.82; Hf100 -1.04 6.67 14.94; O103 0.93 7.35 14.68; Hf107 -0.62 11.04 15.25; O109 -0.76 7.35 16.76; O112 -2.40 5.25 15.58; O116 0.73 9.67 16.12; H119 1.67 9.49 18.03; Hf126 -0.93 9.04 17.65; C137 1.54 9.27 20.05; N138 1.23 8.85 18.68; C139 1.80 7.52 18.41; H140 1.14 10.26 20.25; H141 1.10 8.57 20.76; H142 2.62 9.28 20.22; H143 1.30 6.77 19.01; H144 1.63 7.26 17.37; H145 2.88 7.51 18.64"}, "notes_on_the_results": {"doubts": ["The path's start lies 0.86 eV above the surface before the step. No path up to it was converged, so a higher saddle may lie there."]}, "run_times": ["search for the lowest product with the learned potential PET-MAD and D3(BJ), 2 runs (154 to 164 atoms): 758 to 955 s each on 16 vCPUs (AMD EPYC).", "first guesses at the step's saddles with the learned potential PET-MAD and D3(BJ), 2 runs (154 to 164 atoms): 709 to 849 s each on 16 vCPUs (AMD EPYC, Intel Xeon).", "relaxations with a learned potential, and not DFT, 2 runs (144 to 154 atoms): 21 to 60 s each on one shared H100.", "checks of the proposed structures with the learned potential PET-MAD and D3(BJ), 3 runs (154 to 164 atoms): 59 to 282 s each on 8 vCPUs (AMD EPYC, Intel Xeon).", "r²SCAN+rVV10 relaxation in our DFT code, with the learned potential PET-MAD choosing the steps, 10 runs (126 to 154 atoms): 44 to 332 s each on 16 vCPUs (AMD EPYC).", "r²SCAN+rVV10 single point in our DFT code, with a search for lower electronic states, 15 runs (126 to 154 atoms): 99 to 403 s each on 16 vCPUs (AMD EPYC).", "r²SCAN+rVV10 relaxation of a molecule in our DFT code, with the learned potential PET-MAD choosing the steps (38 atoms): 103 s on 16 vCPUs (AMD EPYC).", "r²SCAN+rVV10 single point of a molecule in our DFT code, with a search for lower electronic states (38 atoms): 48 s on 16 vCPUs (AMD EPYC).", "search for the step's paths with the learned potential PET-MAD and D3(BJ) (154 atoms): 4,964 s on 16 vCPUs (Intel Xeon).", "searches for saddles and their ends with a learned potential, and not DFT, 3 runs (154 atoms): 33 to 317 s each on one shared H100.", "turning groups about their bonds, with no energies: 4 s on 4 vCPUs (AMD EPYC).", "r²SCAN+rVV10 search for saddles and their ends in our DFT code, with the learned potential PET-MAD choosing the steps (154 atoms): 1,482 s on 16 vCPUs (AMD EPYC).", "r²SCAN+rVV10 relaxation of a molecule in our DFT code, with the learned potential PET-MAD choosing the steps, 2 runs (10 atoms): 29 to 31 s each on 8 vCPUs (AMD EPYC).", "r²SCAN+rVV10 single point of a molecule in our DFT code, with a search for lower electronic states, 2 runs (10 atoms): 22 to 35 s each on 8 vCPUs (AMD EPYC).", "rev-vdW-DF2 single point of a molecule in our DFT code, with a search for lower electronic states (10 atoms): 18 s on 8 vCPUs (AMD EPYC).", "RPBE single point of a molecule in our DFT code, with a search for lower electronic states (10 atoms): 10 s on 8 vCPUs (AMD EPYC).", "HSE06-D3(BJ) single point of a molecule in our DFT code, with a search for lower electronic states (10 atoms): 20 s on 8 vCPUs (AMD EPYC).", "ωB97M-V single point of a molecule in our DFT code, with a search for lower electronic states (10 atoms): 79 s on 8 vCPUs (AMD EPYC).", "rev-vdW-DF2 single point in our DFT code, with a search for lower electronic states (154 atoms): 103 s on 16 vCPUs (AMD EPYC).", "RPBE single point in our DFT code, with a search for lower electronic states (154 atoms): 67 s on 16 vCPUs (AMD EPYC).", "HSE06-D3(BJ) single point in our DFT code, with a search for lower electronic states (154 atoms): 21 s on one H200.", "ωB97M-V single point in our DFT code, with a search for lower electronic states (154 atoms): 45 s on one H200.", "rev-vdW-DF2 single points on 3 structures in our DFT code, with a search for lower electronic states (154 atoms): 308 s on 16 vCPUs (AMD EPYC).", "RPBE single points on 3 structures in our DFT code, with a search for lower electronic states (154 atoms): 235 s on 16 vCPUs (AMD EPYC).", "HSE06-D3(BJ) single points on 3 structures in our DFT code, with a search for lower electronic states (154 atoms): 62 s on one H200.", "ωB97M-V single points on 3 structures in our DFT code, with a search for lower electronic states (154 atoms): 150 s on one H200.", "r²SCAN+rVV10 force constants by finite differences in our DFT code, 4 runs (144 to 154 atoms): 442 to 1,482 s each on 16 vCPUs (AMD EPYC).", "r²SCAN+rVV10 force constants by finite differences in our DFT code (10 atoms): 275 s on 8 vCPUs (AMD EPYC)."]}